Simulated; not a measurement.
{"formula": "Hg2TeBr3", "space_group": "P2_1/c", "property": "refractive index and optical absorption", "method": {"name": "r²SCAN+rVV10 by independent particles, moved to HSE06's gap, without excitons, local fields, phonons or spin–orbit coupling", "program": "dft", "known_error": "In our tests on 54 crystals with direct gaps over 1.2 eV, it missed the refractive index measured below the gap by 3% on average, while Abbe numbers were about a quarter too high, and absorption near the edge was often only half the measured."}, "notes": ["Local fields would lower the index and the absorption most for light polarised perpendicular to its layers. In our tests on four layered semiconductors, that index less the one within the layers was 0.2 to 0.6 too high, so a large birefringence may be half the real one, and a small one many times too small or of the wrong sign. If p, d or f levels of Hg and Te form a band edge, spin–orbit coupling mixes them, which can brighten a weak or forbidden transition, though not one that parity forbids.", "The onsets share the error of HSE06's gap. In our tests on 150 semiconductors to which it gave 1 to 4 eV, HSE06 missed the measured gap by 0.3 eV on average, and was up to about 1 eV too narrow in ionic ones.", "Coordinates of k are in the reciprocal axes of the conventional cell.", "The remaining notes are on the crystal's structure and ground state.", "The gap of a halide in r²SCAN+rVV10 is typically 25 to 35% too narrow, by our tests."], "caution": "Some of these results are doubtful; see the notes after them.", "structure": {"cell": {"a": 7.517, "b": 10.004, "c": 11.576, "beta": 122.09}, "sites": [["Hg", "4e", -0.0381, 0.1884, 0.0274], ["Hg", "4e", 0.4683, 0.065, 0.6542], ["Te", "4e", 0.0891, 0.0632, 0.6273], ["Br", "4e", 0.2356, 0.7438, 0.7632], ["Br", "4e", 0.2656, 0.021, 0.0142], ["Br", "4e", 0.3488, 0.1539, 0.3675]], "relaxed_in": "r²SCAN+rVV10", "starting_structure": "a calculated one from the Materials Project"}, "values": {"refractive_index_at_long_wavelengths": 2.45, "electronic_permittivity": 6.02, "refractive_index_at_589_nm": 2.68, "refractive_index_at_589_nm_by_polarisation": {"at 3° from c": 2.53, "nearly perpendicular to the bc plane": 2.64, "along b": 2.85}, "birefringence_at_long_wavelengths": 0.241, "birefringence_at_589_nm": 0.316, "abbe_number": null, "onset_of_direct_absorption_at_1_per_μm_eV": 2.84, "onset_above_band_gap_eV": 0.16, "onset_of_direct_absorption_at_10_per_μm_eV": 3.08, "direct_absorption_at_589_nm_per_μm": 0, "efficiency_of_an_ideal_solar_cell_0.5_μm_thick_by_direct_absorption_percent": 6.6}, "ground_state": {"method": "r²SCAN+rVV10", "program": "dft", "energy_above_hull_meV_per_atom": 0, "magnetic_order": "none"}, "notes_on_the_results": {"notes": ["Every transition is moved up by 0.59 eV, which makes the least direct gap 2.73 eV, as in HSE06. The band gap in HSE06 is 2.68 eV, and without phonons nothing is absorbed between the two.", "The transition across r²SCAN+rVV10's least direct gap, at a point near k = (0, 0.18, 0.29), is weak: its Kane energy 2|p|²/m is 0.08 eV, as a mean over polarisations. The first transition at that point whose mean Kane energy is 1 eV or more lies 0.36 eV higher.", "The polarisations' onsets lie close together: their spread, from where one reaches 1 per μm to where all do, is 0.04 eV.", "Up to 10 eV, the mean ε₂, smoothed by 0.1 eV, has peaks of 10 at 4.3 eV and 5.3 at 6.9 eV.", "The mean index rises by 0.2335 from 656 to 486 nm, for an Abbe number of 7.2, which doesn't count, since the crystal absorbs at or near those wavelengths.", "Sunlight (AM1.5G) offers 4.2 mA/cm² above the band gap of 2.68 eV, of which a film 500 nm thick on a mirror, with no reflection at its front, absorbs 3.0. With only the radiative loss of a perfect absorber with that gap, a film's efficiency would be 6.6%.", "Spin–orbit coupling, which is left out, narrows the least direct gap by 0.08 eV, and may move the onsets by as much.", "The remaining notes are on the crystal's structure and ground state.", "The crystal's relaxation moved far from the starting structure."]}, "run_times": {"this_property": ["HSE06 single point with band energies (24 atoms, 12 k-points, bands at 9 k-points): 46 s on 32 vCPUs (AMD EPYC).", "r²SCAN+rVV10 single point with independent-particle optics (24 atoms, 24 k-points, 282 bands, k·p interpolation between the k-points): 53 s on 16 vCPUs (AMD EPYC).", "r²SCAN+rVV10 single point with independent-particle optics (24 atoms, 24 k-points, 1 k-point for the optics, 46 empty bands): 31 s on 16 vCPUs (AMD EPYC).", "Together these used 47 vCPU-minutes."]}}